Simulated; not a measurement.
{"formula": "Lu6Ge4O17", "space_group": "P2/c", "property": "point defect", "of": {"defect": "Zr on Lu's site", "site": ["Lu", "4g", 0.3304, 0.4053, 0.6946]}, "method": {"name": "HSE06 supercell at one k-point, with the atoms held where r²SCAN left them after a search in PBEsol, and corrected for its size", "program": "VASP 6.6.1, with our DFT code for the band gap and the permittivities, and pydefect 0.10.1 for the correction", "known_error": "Twenty donors' levels were 0.13 eV from measured ones on average, but the eight deeper than 0.1 eV were 0.3 off and the worst 1.2."}, "notes": ["VASP then ran HSE06 on four of the defect's structures and on the perfect cell, with the atoms held. Those are the states that were stable in r²SCAN or might become so, with any other spin that lay lowest in PBEsol but that neither of the two could hold, and the hybrid hasn't tested any other charge. The valence-band top is the perfect cell's highest level, moved by r²SCAN's step from its k-point to the true top, and the gap of 5.4 eV is HSE06's by our DFT code.", "Only the nearest neighbours are listed, so longer bonds may be left out.", "The remaining notes are on the crystal's structure and ground state.", "The gap in r²SCAN is typically 20 to 30% too narrow, by our tests."], "caution": "Some of these results are doubtful; see the notes after them.", "values": {"host_band_gap_eV": 5.38, "stable_charges": [1, -1], "transition_levels": [{"charges": "+1/-1", "above_valence_band_eV": 4.37, "below_conduction_band_eV": 1.01}]}, "structure": {"cell": {"a": 10.89, "b": 6.868, "c": 10.528, "beta": 111.58}, "sites": [["Lu", "4g", 0.073, 0.1617, 0.4266], ["Lu", "4g", 0.3304, 0.4053, 0.6946], ["Lu", "4g", 0.4515, 0.2533, 0.0256], ["Ge", "4g", 0.117, 0.3613, 0.8967], ["Ge", "4g", 0.2764, 0.0761, 0.229], ["O", "2e", 0, 0.5296, 0.25], ["O", "4g", 0.0549, 0.1558, 0.9488], ["O", "4g", 0.1286, 0.1426, 0.2482], ["O", "4g", 0.1461, 0.4477, 0.5128], ["O", "4g", 0.2573, 0.1122, 0.6119], ["O", "4g", 0.2597, 0.3239, 0.8623], ["O", "4g", 0.344, 0.2764, 0.1722], ["O", "4g", 0.4005, 0.0222, 0.3872], ["O", "4g", 0.4855, 0.4229, 0.6126]], "relaxed_in": "r²SCAN", "starting_structure": "a measured one from the Crystallography Open Database"}, "ground_state": {"method": "r²SCAN", "program": "our DFT code", "energy_above_hull_meV_per_atom": 14, "magnetic_order": "none"}, "notes_on_the_results": {"notes": ["Charges from +1 to −1 were calculated, in a supercell of 108 atoms whose images lie 12.0 Å apart. There, at one mean-value k-point, away from Γ, VASP relaxed 13 defect structures with PBEsol, and then, with r²SCAN, the best at each charge that the defect held. A relaxation stops, often at its first step in the second functional, once it is predicted to gain under 4 meV more in the first or 8 meV in the second, and that gain is counted. One that runs out of steps may have up to 50 meV left. The size correction (after Kumagai and Oba) uses a static permittivity of 9.1 to 12.0 by axis. Of three sites it is on the one that is lowest at a charge of +1, by 0.13 and 0.30 eV in PBEsol. Its other charges were started only there, and on another site its levels may differ.", "As the Fermi level rises through the gap, the defect's charge goes from +1 to −1. (+1/−1) lies 4.37 eV above the valence-band top and 1.01 eV below the conduction-band bottom. It takes more than one electron at once (negative U), and there the charge 0 lies 0.72 eV higher.", "Counting from the valence-band top, the study from r²SCAN's energies, in the same gap, has (+1/−1) at 4.21 eV.", "At a charge of +1, it has 6 O at 2.03 to 2.16 Å, where Lu had 6 O at 2.16 to 2.27 Å. At a charge of −1, it has 6 O at 2.02 to 2.22 Å, where Lu had 6 O at 2.16 to 2.27 Å, and one O atom has moved 0.9 Å off its site.", "Where Zr has a partly filled d or f shell, its levels are less sure, since its structures and spins come from semilocal functionals, and a hybrid too can misplace such a shell. At a charge of −1 the extra electrons spread widely from each of the search's usual starting structures that settled in PBEsol, whose conduction band lies too low. So four distorted starting structures were relaxed again at a k-point where that band lies 0.43 eV higher. The lowest structure that kept those electrons localised was relaxed in r²SCAN at the usual k-point, and kept them there too.", "HSE06 often makes so wide a gap too narrow, by a few tenths of an eV or, in the widest, by over 2 eV, so levels may lie further from one edge or both than is given, and one just inside the true gap may be missed."]}, "run_times": {"this_property": ["Our DFT code, r²SCAN single point (54 atoms, 18 k-points): 12 s on 16 vCPUs (AMD EPYC).", "Our DFT code, HSE06 single point with band energies (54 atoms, 12 k-points, bands at 2 k-points): 5.2 min on 32 vCPUs (AMD EPYC).", "Our DFT code, r²SCAN single point with band energies (54 atoms, 45 k-points, bands at 4 k-points): 24 s on 16 vCPUs (AMD EPYC).", "Our DFT code, r²SCAN DFPT Γ-point phonons, permittivity and Born charges with their ground state (54 atoms, 18 k-points, further k-points of its own for the field's response): 8.8 min on 16 vCPUs (AMD EPYC).", "pydefect, finite-size charge corrections, 21 runs: 2 to 3 s each on 4 vCPUs, summing to 56 s.", "Its runs, timed or not, include those on the perfect crystal, and the semilocal search for the defect's structures."]}}